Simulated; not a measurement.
{"formula": "LaRhAs2", "space_group": "R-3m", "property": "relaxed structure and formation energy", "method": {"name": "r²SCAN", "program": "dft", "known_error": "On compounds other than oxides and halides in our tests, it missed measured formation enthalpies by 0.06 eV per atom and volumes by 1.6% on average. Its competing phases and elements may have used any of our builds. Put on one zero, their energies agreed within 0.13 meV per atom in nine of ten, but about one magnetic run in fifty ended in another state."}, "notes": ["A learned potential took the relaxation's first steps, and DFT finished it. No distortion of lower symmetry was looked for, except any that an order of spins or orbitals brings, so the crystal may be unstable against one.", "The hull is built from a list of measured and predicted phases of these elements, in the same method. Most of those were relaxed by a learned potential and then loosely by DFT, which in a few left the potential's cell as it was.", "In our tests the cohesive energies of 22 transition metals missed by 0.4 eV per atom on average, and a compound carries its elements' errors in proportion.", "The formation energy is relative to double hcp La, fcc Rh and black As (not its usual form)."], "caution": "Some of these results are doubtful; see the notes after them.", "values": {"formation_energy_eV_per_atom": -1.108, "energy_above_hull_meV_per_atom": 91, "cohesive_energy_eV_per_atom": 4.89, "band_gap_eV": 0.0, "states_at_fermi_level_per_eV_per_atom": 0.05, "unenhanced_sommerfeld_coefficient_mJ_per_K2_per_mol_of_atoms": 0.11, "density_g_per_cm3": 7.87, "volume_Å3_per_atom": 20.65, "magnetic_order": "none", "dimensions_of_bonding": 3, "is_polar": false, "nearest_neighbours_Å": {"Rh–As": 2.57, "La–As": 2.99}, "neighbours": {"La": "6 As at 2.99 Å [LaAs₆ octahedron, angles 86 to 94°; 2 more As at 3.90 Å]", "Rh": "6 As at 2.57 Å", "As": "3 Rh at 2.57 Å and 3 La at 2.99 Å"}, "shortest_distances_of_other_pairs_Å": {"La–Rh": 3.71}, "lowest_mixture_of_other_formulas": [{"formula": "LaRh2As2", "space_group": "P4/nmm", "share_of_atoms": 0.417, "formation_energy_eV_per_atom": -1.066, "structure_is_from": "the Materials Project"}, {"formula": "LaAs", "space_group": "Fm-3m", "share_of_atoms": 0.333, "formation_energy_eV_per_atom": -1.838, "structure_is_from": "the Materials Project"}, {"formula": "RhAs2", "space_group": "P2_1/c", "share_of_atoms": 0.25, "formation_energy_eV_per_atom": -0.568, "structure_is_from": "the Materials Project"}], "energy_above_that_mixture_meV_per_atom": 91}, "structure": {"cell": {"a": 4.075, "c": 17.234}, "sites": [["La", "3a", 0, 0, 0], ["Rh", "3b", 0, 0, 0.5], ["As", "6c", 0, 0, 0.2266]], "relaxed_in": "r²SCAN", "before_relaxation": {"source": "a calculated one from the Alexandria database", "space_group": "R-3m", "cell": {"a": 4.115, "c": 17.046}, "sites": [["La", "3a", 0, 0, 0], ["Rh", "3b", 0, 0, 0.5], ["As", "6c", 0, 0, 0.2263]]}}, "notes_on_the_results": {"notes": ["The states at the Fermi level are averaged over about 0.1 eV. Its bands overlap so little that this average may be what gives it most of them, so they and the Sommerfeld coefficient are only rough.", "Through its 6 As, La shares edges with 6 La and 6 Rh, and corners with 6 Rh. Through its 6 As, Rh shares edges with 6 La and 6 Rh, and corners with 6 La.", "Another structure of this formula, one from Alexandria in space group Cmcm, lies 24 meV per atom below the crystal. That structure has a formation energy of −1.132 eV per atom and 20.9 Å³ per atom, and is listed with 8 atoms in its primitive cell. On its own mesh of k-points, that structure's gap is zero in r²SCAN.", "No lower state came from starting with parallel spins.", "It has no gap, as the valence and conduction bands overlap, by at least 0.20 eV.", "Its bands, in r²SCAN, touch or overlap only slightly, and that functional can close a real gap."]}, "run_times": {"relaxation_and_ground_state": ["The learned potential PET-MAD, first guess at the structure, which DFT may not use (4 atoms): 10 s on 4 vCPUs (Intel Xeon).", "r²SCAN single point, 4 runs (4 atoms): from 7 s (392 k-points, light settings) to 10 s (392 k-points, spin-polarised, light settings) on 4 vCPUs (Intel Xeon), summing to 35 s.", "r²SCAN relaxation (4 atoms, 500 k-points, 5 steps): 14 s on 4 vCPUs (Intel Xeon).", "r²SCAN relaxation (4 atoms, 2,560 k-points, 4 steps): 7 s on 16 vCPUs (AMD EPYC).", "r²SCAN single point with band energies, 3 runs (4 atoms, 675 k-points): from 10 s (bands at 31 k-points) to 21 s (bands at 264 k-points) on 4 vCPUs (Intel Xeon), summing to 41 s.", "r²SCAN single point with band energies (4 atoms, 675 k-points, bands at 970 k-points): 13 s on 16 vCPUs (Intel Xeon).", "Together these used 12 vCPU-minutes."]}}